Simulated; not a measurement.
{"formula": "C6H12N2O4", "space_group": "P2_1", "property": "orbital make-up of the electronic states", "method": {"name": "r²SCAN+rVV10, with Löwdin's projections of the states", "program": "our DFT code", "known_error": "In our tests on 61 crystals, our DFT code and VASP agreed within 0.05 eV on a centre and 1 point on a share nine times in ten, but another choice of orbitals often changes a share by 10 to 60% of itself, and typically moves a centre by 0.1 eV, or by 0.3 for an early metal's d and 0.7 for a metal's p."}, "notes": ["Our DFT code projects the states on free atoms' orbitals, made orthogonal by Löwdin's method, and our own script averages over energy, so counts and shares are approximate.", "A shell's centre is the mean energy of the middle 80% of its filled states, over all its element's atoms, and its marks are the means around their 10% and 90% points. Its count includes its share of the bonds, so a formally empty shell has one too.", "Energies are from the valence-band top, and states are counted down to −12 eV. A shell may have gaps between its marks, so its centre is a mean and needn't be a level. Weight in a distant band can pull a mark far out, and the centre too.", "The shares of the highest filled and the lowest empty state are means over any states that are degenerate with them. Those within 0.3 eV can differ, since a flatter band nearby can outweigh that state.", "The rest of the states lies in shells that aren't named, such as most elements' outer s, or in no orbital, as between the atoms.", "The remaining notes are on the crystal's structure and ground state.", "In a crystal of molecules, the gap in r²SCAN+rVV10 was typically 35 to 45% narrower than by G₀W₀ in our tests."], "caution": "Some of these results are doubtful; see the notes after them.", "structure": {"cell": {"a": 4.778, "b": 14.662, "c": 5.911, "beta": 109.58}, "sites": [["C", "2a", 0.0273, 0, 0.2297], ["C", "2a", 0.2604, 0.467, 0.9559], ["C", "2a", 0.3069, 0.2882, 0.5539], ["C", "2a", 0.3383, 0.2516, 0.3206], ["C", "2a", 0.3944, 0.5417, 0.1436], ["C", "2a", 0.4257, 0.3272, 0.1809], ["H", "2a", 0.014, 0.5562, 0.6651], ["H", "2a", 0.0052, 0.3756, 0.0886], ["H", "2a", 0.1327, 0.9457, 0.3553], ["H", "2a", 0.1826, 0.0233, 0.1419], ["H", "2a", 0.1244, 0.223, 0.2111], ["H", "2a", 0.1845, 0.3523, 0.5146], ["H", "2a", 0.2248, 0.7046, 0.5362], ["H", "2a", 0.2895, 0.1808, 0.7521], ["H", "2a", 0.4227, 0.4518, 0.8675], ["H", "2a", 0.4333, 0.6492, 0.7878], ["H", "2a", 0.4691, 0.6257, 0.5188], ["H", "2a", 0.4713, 0.8015, 0.3157], ["O", "2a", 0.1486, 0.2265, 0.6487], ["O", "2a", 0.3161, 0.8338, 0.819], ["O", "2a", 0.4049, 0.5299, 0.3543], ["O", "2a", 0.4832, 0.613, 0.0646], ["N", "2a", 0.2064, 0.3842, 0.0672], ["N", "2a", 0.4354, 0.6789, 0.627]], "relaxed_in": "r²SCAN+rVV10", "starting_structure": "a measured one from the Crystallography Open Database"}, "values": {"filled_shells": {"C 2p": {"electrons_per_atom": 2.5, "centre_eV": -5.1, "lower_mark_eV": -9.0, "upper_mark_eV": -2.2}, "H 1s": {"electrons_per_atom": 0.6, "centre_eV": -5.69, "lower_mark_eV": -10.1, "upper_mark_eV": -2.4}, "O 2p": {"electrons_per_atom": 4.7, "centre_eV": -2.85, "lower_mark_eV": -7.1, "upper_mark_eV": -0.3}, "N 2p": {"electrons_per_atom": 3.9, "centre_eV": -5.99, "lower_mark_eV": -9.4, "upper_mark_eV": -0.7}}, "shares_within_0.3_eV_of_the_valence_band_top_percent": {"O 2p": 61, "N 2p": 20, "C 2p": 13, "H 1s": 3, "the rest": 3}, "shares_within_0.3_eV_of_the_conduction_band_bottom_percent": {"C 2p": 49, "O 2p": 20, "N 2p": 13, "H 1s": 7, "the rest": 11}, "shares_of_the_highest_filled_state_percent": {"O 2p": 55, "N 2p": 19, "C 2p": 18, "H 1s": 4, "the rest": 4}, "shares_of_the_lowest_empty_state_percent": {"C 2p": 46, "O 2p": 18, "N 2p": 12, "H 1s": 11, "the rest": 12}}, "ground_state": {"method": "r²SCAN+rVV10", "program": "our DFT code", "energy_above_hull_meV_per_atom": 123, "magnetic_order": "none"}, "notes_on_the_results": {"notes": ["What a shell has below the lowest energy that is counted, as in the 2s bands of N, O and F, is left out, so its count can be short. That limit may run through a band here, so the marks and centres of H 1s may depend on it."]}, "run_times": {"this_property": ["Our DFT code, r²SCAN+rVV10 single point with density of states (48 atoms, 90 k-points, 480-point k-mesh for the density of states): 71 s on 16 vCPUs (AMD EPYC)."]}}